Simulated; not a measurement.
{"formula": "ThCoSn", "space_group": "P-62m", "property": "electric field gradients and quadrupole couplings", "method": {"name": "r²SCAN", "program": "dft", "known_error": "In our tests on 74 crystals, 83 quadrupole couplings of various elements lay typically 10% from the measured ones, and within 25% four times in five, though small ones can be far off."}, "notes": ["The gradients are for atoms at rest. Vzz is the tensor's principal value of largest size. A coupling is the size of eQVzz/h, for the isotope's tabulated quadrupole moment Q (Stone, IAEA, INDC(NDS)-0833, 2021). A site's number counts its element's sites in the structure's order.", "Spin–orbit coupling is left out, which can move the gradients at and beside Th and Sn. In our tests it moved some heavy elements' by next to nothing, and Bi's in Bi₂Se₃ by over half.", "We haven't compared a gradient at Th with measurement, so the known error doesn't cover it."], "caution": "Some of these results are doubtful; see the notes after them.", "values": {"sites": {"Th": {"Vzz_1e21_V_per_m2": -14.2, "asymmetry": 0.37, "isotope": "229Th", "quadrupole_coupling_size_MHz": 1068, "highest_NQR_line_MHz": 313}, "Co1": {"Vzz_1e21_V_per_m2": 4.53, "asymmetry": 0.0, "Vzz_axis": "along c", "isotope": "59Co", "quadrupole_coupling_size_MHz": 46.0, "highest_NQR_line_MHz": 9.86}, "Co2": {"Vzz_1e21_V_per_m2": 7.96, "asymmetry": 0.0, "Vzz_axis": "along c", "isotope": "59Co", "quadrupole_coupling_size_MHz": 80.8, "highest_NQR_line_MHz": 17.3}, "Sn": {"Vzz_1e21_V_per_m2": 7.85, "asymmetry": 0.4}}}, "structure": {"cell": {"a": 7.339, "c": 4.053}, "sites": [["Th", "3f", 0.4142, 0, 0], ["Co", "1a", 0, 0, 0], ["Co", "2d", "1/3", "2/3", 0.5], ["Sn", "3g", 0.7523, 0, 0.5]], "relaxed_in": "r²SCAN", "starting_structure": "a calculated one from the Materials Project"}, "ground_state": {"method": "r²SCAN", "program": "dft", "energy_above_hull_meV_per_atom": 0, "magnetic_order": "none"}, "notes_on_the_results": {"notes": ["By Löwdin's projections, Co1's d orbitals hold 7.99 electrons, and dxy + dx²−y² − (dxz + dyz)/2 − dz² is +0.15, with z along the axis of Vzz; Co2's d orbitals hold 7.98 electrons, and dxy + dx²−y² − (dxz + dyz)/2 − dz² is +0.07, with z along the axis of Vzz. These counts move charge from anions to cations, so they compare only between sites with like neighbours, and to about 0.03 electron. A positive imbalance makes Vzz more positive, but uneven p orbitals, which aren't counted, often outweigh it.", "At Th and Sn, a coarser mesh of k-points may change the gradient by up to a quarter, or by 0.04 × 10²¹ V/m² where it is small."]}, "run_times": {"this_property": ["r²SCAN single point with electric field gradients (9 atoms, 2,420 k-points): 32 s on 16 vCPUs (AMD EPYC).", "r²SCAN single point with electric field gradients (9 atoms, 1,296 k-points): 71 s on 4 vCPUs (AMD EPYC).", "r²SCAN single point (9 atoms, 588 k-points): 49 s on 4 vCPUs (AMD EPYC).", "Together these used 17 vCPU-minutes."]}}